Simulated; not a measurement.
{"formula": "RaFe2F7", "space_group": "P-1", "property": "orbital make-up of the electronic states", "method": {"name": "r²SCAN+U (U = 2.5 eV on Fe), with Löwdin's projections of the states", "program": "our DFT code", "known_error": "In our tests on eleven compounds of Cr to Ni, VASP's U, which acts on other orbitals than our DFT code's, gave the d states 1 to 9 points more of the valence edge, in one made the lowest empty state another band's, and moved the d states' centre up by up to 0.4 eV and the anion's p down by up to 0.6 in the five where those were compared, while another choice of orbitals often changes a share by 10 to 60% of itself."}, "notes": ["Our DFT code projects the states on free atoms' orbitals, made orthogonal by Löwdin's method, and our own script averages over energy, so counts and shares are approximate.", "A shell's centre is the mean energy of the middle 80% of its filled states, over all its element's atoms, and its marks are the means around their 10% and 90% points. Its count includes its share of the bonds, so a formally empty shell has one too.", "What a shell has below the lowest energy that is counted, as in the 2s bands of N, O and F, is left out, so its count can be short.", "Energies are from the valence-band top, and states are counted down to −12 eV. A shell may have gaps between its marks, so its centre is a mean and needn't be a level. Weight in a distant band can pull a mark far out, and the centre too.", "The U lowers the filled states of the shell that it acts on and raises the empty ones, so these figures depend on its size.", "The shares of the highest filled and the lowest empty state are means over any states that are degenerate with them. Those within 0.3 eV can differ, since a flatter band nearby can outweigh that state.", "The rest of the states lies in shells that aren't named, such as most elements' outer s, or in no orbital, as between the atoms. Most metals' empty p shells aren't projected on, so their neighbours' counts and shares take in part of that weight.", "The empty d shell of Ra is projected on for the shares, and not for the counts.", "The d shell of Ra is wide enough to take in part of the neighbours' states, so its weight in the filled states can be too high.", "The values leave out spin–orbit coupling.", "The remaining notes are on the crystal's structure and ground state.", "Nearly all the compounds of Ra from which the hull is built are copies of like elements' compounds, so a missing competing phase is likelier than usual.", "In our tests on five chlorides and bromides, the gap in r²SCAN with a U was up to 1.5 eV too narrow. We have tested no fluoride, whose gap may be several eV too narrow.", "r²SCAN+U can choose the wrong magnetic order, or give one to a crystal that really has none.", "With a U, an order of the d orbitals can distort a crystal far more than it really does."], "caution": "The crystal's structure or ground state is in some doubt; see the notes after the results.", "values": {"filled_shells": {"Fe 3d": {"electrons_per_atom": 5.8, "centre_eV": -5.62, "lower_mark_eV": -9.3, "upper_mark_eV": -1.3}, "F 2p": {"electrons_per_atom": 5.7, "centre_eV": -5.28, "lower_mark_eV": -7.3, "upper_mark_eV": -3.8}}, "shares_within_0.3_eV_of_the_valence_band_top_percent": {"Fe 3d": 94, "F 2p": 5}, "shares_within_0.3_eV_of_the_conduction_band_bottom_percent": {"Fe 3d": 91, "F 2p": 8, "the rest": 1}, "shares_of_the_highest_filled_state_percent": {"Fe 3d": 96, "F 2p": 4}, "shares_of_the_lowest_empty_state_percent": {"Fe 3d": 93, "F 2p": 6, "the rest": 1}, "other_spins_edge_below_the_valence_band_top_eV": 1.76, "other_spins_edge_above_the_conduction_band_bottom_eV": 2.97, "top_and_bottom_have_opposite_spins": true}, "structure": {"cell": {"a": 5.73, "b": 7.446, "c": 7.501, "alpha": 85.24, "beta": 69.91, "gamma": 68.74}, "sites": [["Ra", "2i", 0.2434, 0.1946, 0.3254], ["Fe", "2i", 0.1196, 0.7935, 0.0793], ["Fe", "2i", 0.3921, 0.4168, 0.6998], ["F", "2i", 0.0032, 0.586, 0.1691], ["F", "2i", 0.0188, 0.9134, 0.3185], ["F", "2i", 0.2131, 0.0327, 0.9657], ["F", "2i", 0.2428, 0.6925, 0.8147], ["F", "2i", 0.2623, 0.5328, 0.4662], ["F", "2i", 0.4843, 0.6867, 0.0646], ["F", "2i", 0.4854, 0.1643, 0.5906]], "relaxed_in": "r²SCAN+U (U = 2.5 eV on Fe)", "starting_structure": "a guess, made by putting other elements into another crystal's structure, with its cell estimated from like compounds, by learned potentials and a fit to DFT's volumes"}, "ground_state": {"method": "r²SCAN+U", "program": "our DFT code", "energy_above_hull_meV_per_atom": 4, "magnetic_order": "ferrimagnetic"}, "notes_on_the_results": {"notes": ["The remaining notes are on the crystal's structure and ground state.", "The crystal's relaxation began in space group C2/c with 20 atoms in the primitive cell, and didn't keep that symmetry.", "The electrons with a U may settle in several states, and this is the lowest that a search found in this cell."]}, "run_times": {"this_property": ["Our DFT code, r²SCAN+U single point with density of states, 2 runs (40 atoms, 60 k-points, 384-point k-mesh for the density of states, spin-polarised): 13 to 14 min each on 16 vCPUs (Intel Xeon).", "Of these, the runs added for the analysis of the shells (methods run: r²SCAN+U) used 3.6 vCPU-hours.", "Of these, the runs added for the analysis of the band edges (methods run: r²SCAN+U) used 3.8 vCPU-hours.", "A calculation may also rest on runs that weren't added for it."]}}